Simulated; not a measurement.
{"formula": "CdZn3Se4", "space_group": "P-4m2", "property": "point defect", "of": {"defect": "N on Se's site", "site": ["Se", "2g", 0, 0.5, 0.6192]}, "method": {"name": "r²SCAN+rVV10 supercell at one k-point, searched from several starting structures in PBEsol, corrected for its size, and set against HSE06's band edges", "program": "VASP 6.6.1, with our DFT code for the band edges and the permittivity, and pydefect 0.10.1 for the correction", "known_error": "Twenty-four acceptors' levels were 0.26 eV from measured ones on average, and mostly too deep; formation energies were 0.5 eV off for Schottky and Frenkel pairs, nearly all in halides, and a like calculation of neutral oxygen vacancies was 0.8 eV off."}, "notes": ["N₂ is taken as no richer than at 1000 K and 1 bar, and all else is at 0 K.", "Only the nearest neighbours are listed, so longer bonds may be left out.", "The remaining notes are on the crystal's structure and ground state.", "The gap in r²SCAN+rVV10 is typically 20 to 30% too narrow, by our tests."], "caution": "Some of these results are doubtful; see the notes after them.", "values": {"host_band_gap_eV": 2.11, "stable_charges": [0, -1], "transition_levels": [{"charges": "0/-1", "above_valence_band_eV": 0.1, "below_conduction_band_eV": 2.01, "kind": "shallow acceptor"}], "formation_energy_with_fermi_level_at_valence_band_top_eV": {"+1": 3.68, "0": 2.94, "-1": 3.04}, "formation_energy_with_fermi_level_in_mid_gap_eV": 1.99, "growth_for_these_energies": {"favours_the_defect": "most", "chemical_potentials_from_elements_at_0_K_eV": {"N": -1.03, "Se": -1.45}, "in_equilibrium_with": ["the phases into which the crystal would decompose, in its place", "elemental Cd", "N₂ gas at 1000 K and 1 bar", "solid ZnSe from the Materials Project"]}}, "structure": {"cell": {"a": 4.051, "c": 11.604}, "sites": [["Cd", "1a", 0, 0, 0], ["Zn", "1d", 0, 0, 0.5], ["Zn", "2f", 0.5, 0.5, 0.2616], ["Se", "2g", 0, 0.5, 0.1432], ["Se", "2g", 0, 0.5, 0.6192]], "relaxed_in": "r²SCAN+rVV10", "starting_structure": "a calculated one from the Alexandria database"}, "ground_state": {"method": "r²SCAN+rVV10", "program": "our DFT code", "energy_above_hull_meV_per_atom": 10, "magnetic_order": "none"}, "notes_on_the_results": {"notes": ["Charges from +1 to −1 were calculated, in a supercell of 64 atoms whose images lie 11.5 Å apart. There, at one mean-value k-point, away from Γ, VASP relaxed nine defect structures with PBEsol, and then, with r²SCAN+rVV10, the best at each charge that the defect held. A relaxation stops, often at its first step in the second functional, once it is predicted to gain under 4 meV more in the first or 8 meV in the second, and that gain is counted. One that runs out of steps may have up to 50 meV left. The size correction (after Kumagai and Oba) uses a static permittivity of 9.5 to 9.6 by axis. Of two sites it is on the one that is lowest at a charge of −1, by 0.18 eV in PBEsol. Its other charges were started only there, and on another site its levels may differ.", "Aligned by the mean electrostatic potential, HSE06's valence-band top lies 0.31 eV below r²SCAN+rVV10's, and its conduction-band bottom 0.26 eV above r²SCAN+rVV10's, whose gap is 1.54 eV with the supercell's settings. Unless it is said below, a deep level stays put while those edges move, so its depth changes by that edge's shift.", "The level (0/−1) is shallow: no deeper state of its hole was found by a search that began in PBEsol, and a hydrogen-like model with a calculated band mass of 0.65 free-electron masses binds it by roughly 0.096 eV. No positive state was found to be stable in the gap (though the crossing (+1/−1) lies only 0.32 eV inside the valence band).", "At a charge of −1, it has 4 Zn at 1.97 Å, where Se had 4 Zn at 2.45 Å.", "At a charge of +1 it or the atoms near it can rearrange, but the best such structure that was found misses being stable by 0.73 eV where it comes nearest: it has 3 Zn at 2.00 to 2.03 Å and 1 Se at 2.02 Å, where Se had 4 Zn at 2.45 Å (of which 1 Zn is now 4.14 Å away), and lies 1.2 Å off the site, and one Se atom has moved 0.9 Å towards the defect's site.", "These energies put the crystal 10 meV per atom above its competing phases of other formulas, which is within the functional's error, so it is taken as level with them, which narrows the chemical potentials' range or fixes them."]}, "run_times": {"this_property": ["Our DFT code, r²SCAN single point, 2 runs (8 atoms): 9 s (50 k-points) and 14 s (196 k-points) on 4 vCPUs (AMD EPYC).", "Our DFT code, r²SCAN single point with band energies, 3 runs (8 atoms): from 7 s (50 k-points, bands at 3 k-points) to 16 s (50 k-points, bands at 58 k-points) on 4 vCPUs (AMD EPYC), summing to 33 s.", "Our DFT code, HSE06 single point (8 atoms, 50 k-points): 25 s on 16 vCPUs (AMD EPYC).", "Our DFT code, r²SCAN DFPT Γ-point phonons, permittivity and Born charges with their ground state (8 atoms, 100 k-points, 324-point k-mesh for the density and further k-points of its own for the field's response): 54 s on 16 vCPUs (AMD EPYC).", "pydefect, finite-size charge corrections, 8 runs: 2 to 3 s each on 4 vCPUs (AMD EPYC), summing to 17 s.", "Its runs, timed or not, include those on the perfect crystal, and any on an element, but not those behind its hull of competing phases."]}}